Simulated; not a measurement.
{"material": "amorphous Al₃O₃N", "defect": "C in place of O", "method": "These results are calculated by density functional theory, in the hybrid HSE06 unless a key names another functional. The film is modelled by 6 periodic cells, with no surface, which were chosen from 12 for a low energy and a wide gap. First the learned potential PET-MAD-S 1.6 quenched them from the melt at about 60 K/ps, with springs to keep hot anions from pairing. r²SCAN then aged each by keeping whichever of over 100 local disturbances lowered it, and r²SCAN+rVV10 relaxed it to zero stress. Plain r²SCAN then relaxed its atoms once more. Each site is a random O atom of a cell. The film only relaxes about the defect, and isn't melted or annealed with it, so an impurity that was there during growth may be bonded otherwise. Our plane-wave PAW DFT code relaxed each charge at fixed volume and spin, first in r²SCAN (500 eV) from distorted starts and from the neighbouring charges' structures, and then in HSE06 (450 eV) from the best of those, at the k-point (¼, ¼, ¼), with Γ too for the band edges. Spin–orbit coupling and zero-point motion are left out. Charged cells have Kumagai and Oba's correction, and vertical levels that of Gake et al., both in our own code, with the film's dielectric constants from perturbation theory in r²SCAN, at Γ in one to three of its cells.", "known_error": "In our tests, mostly on vacancies, H and main-group guests in oxides and nitrides, a site's thermodynamic level in HSE06 moved by 0.05 eV in VASP at the same structures (root mean square), by 0.2 in a cell four times as large, and by 0.2 with 60% more starts, which moved a mean of six sites by 0.1. Most hardly moved, and a few by 1 eV or more. Those starts moved HSE06's vertical levels by 0.4 eV, and formation energies in both HSE06 and r²SCAN by 0.2, apart from two sites in Si₃N₄. Where we compared them, HSE06's gaps of such cells lay from about 1.5 eV under measured ones (SiO₂ and AlN) to about 1 over (Nb₂O₅), so whether a level near an edge is in a real film's gap isn't settled.", "check_against_measurements": "We found no measured level of an identified defect in an amorphous nitride. In HSE06, eleven vertical levels in amorphous oxides were 0.9 eV from measured absorption, photoemission and detrapping energies (root mean square), which misses our bar of 0.6, though an absorption also has the attraction that these leave out. The error in a change was 1.2 eV, against 2.1 for predicting none. HSE06's thermodynamic levels in two silicate glasses failed against redox potentials in melts: under 80% of pairs were in order, and changes were worse than predicting none. A melt compensates each charge and these cells don't, and the errors follow the defect's charge, by about 1 eV for each unit.", "definitions": "A level is the Fermi level at which two relaxed charges are equal in energy, whatever barrier lies between them. A vertical level keeps the atoms of its first charge, and has no attraction between electron and hole. Each method's edges are its own highest filled and lowest empty levels of the same cell with nothing added. They can be tail states, and they and the film's own traps can lie on the miscoordinated atoms that a fast quench leaves. U is the level at which a charge gains an electron less that at which it loses one. It is given only at sites where every carrier is on or beside the defect, so its mean needn't be the difference of the mean levels. A carrier counts as spread if under about half of it lies in a sphere of 15 atoms' volume. So small a cell can't hold a shallow, hydrogen-like state. A state with no unpaired electron is spin-restricted. Each method has its own state of each charge, which is the lowest that it found, except that one with a spread carrier has to be 0.7 eV lower to count, and one with a carrier trapped elsewhere 0.5 eV. Charges that weren't tried can be lower, as the film itself can trap further carriers. A bond is any contact within 0.45 Å of the covalent radii's sum that no third atom bridges at over 80°. Formation energies have the Fermi level at the method's own valence edge, and exchange atoms with graphite and O₂ molecules. They leave out what the glass itself gained, where undoing the defect shows a gain. An atom's spin or share is that in its Voronoi cell.", "charges_tried": ["+2", "+1", "0", "−1", "−2"], "site": "6 of 6", "place_angstrom": [8.01, 6.91, 8.58], "bonds_of_the_O_that_was_there_in_r2scan": "Al at 1.71, Al at 1.79, Al at 1.81 Å", "the_host_cells_atoms_by_number_of_bonds_in_r2scan": {"Al": {"4": 30, "5": 16, "6": 2}, "N": {"3": 3, "4": 13}, "O": {"3": 41, "4": 7}}, "structure_before_relaxing_made_from_the_r2scan_host": {"lattice_angstrom": [[10.571, -0.073, -0.04], [-0.075, 10.86, 0.079], [-0.041, 0.079, 10.579]], "positions_angstrom": {"Al1": [8.94, 5.71, 9.36], "Al2": [2.01, 1.91, 4.9], "Al3": [0.2, 10.23, 4.51], "Al4": [6.07, 4.54, 8.64], "Al5": [5.34, 1.67, 9.8], "Al6": [-0.13, 4.74, 6.77], "Al7": [8.74, 5.24, 4.25], "Al8": [7.99, 3.13, 10.71], "Al9": [10.03, 6.71, 1.65], "Al10": [9.63, 2.26, 4.95], "Al11": [1.57, 8.31, 3.0], "Al12": [0.08, 1.65, 10.36], "Al13": [0.91, 4.6, 4.06], "Al14": [5.03, 9.9, 1.09], "Al15": [8.02, 10.0, 6.24], "Al16": [2.28, 0.01, 1.42], "Al17": [7.71, 8.81, 0.85], "Al18": [6.19, 1.69, 6.81], "Al19": [2.73, 2.69, -0.15], "Al20": [0.58, 1.85, 7.75], "Al21": [6.01, 4.5, 5.49], "Al22": [3.66, 4.23, 3.68], "Al23": [4.29, 7.11, 2.81], "Al24": [0.39, 4.37, 10.06], "Al25": [3.97, 7.96, 8.19], "Al26": [6.89, 2.9, 3.47], "Al27": [0.96, 7.15, 8.51], "Al28": [0.68, 9.63, 7.32], "Al29": [5.46, 6.88, 0.22], "Al30": [6.91, 6.31, 2.73], "Al31": [8.07, 0.53, 8.9], "Al32": [3.58, 2.64, 7.57], "Al33": [5.37, 4.1, 1.15], "Al34": [3.34, 5.34, 9.46], "Al35": [7.77, 6.62, 6.83], "Al36": [6.03, 8.68, 5.1], "Al37": [4.52, 1.37, 3.05], "Al38": [3.59, 10.78, 6.03], "Al39": [0.26, 7.02, 5.55], "Al40": [7.05, 8.45, 8.53], "Al41": [7.52, 11.0, 3.33], "Al42": [3.05, -0.09, 9.0], "Al43": [10.13, 9.89, 1.95], "Al44": [3.09, 5.43, 6.42], "Al45": [9.74, 9.33, 10.04], "Al46": [2.92, 8.38, 5.62], "Al47": [2.58, 8.2, 10.83], "Al48": [1.9, 5.64, 1.59], "N49": [0.14, 8.69, 8.81], "N50": [0.01, 5.43, 8.49], "N51": [9.47, 8.42, 1.13], "N52": [4.31, 8.11, 1.16], "N53": [7.45, 0.49, 7.2], "N54": [2.71, 7.12, 9.28], "N55": [7.9, 9.62, 9.66], "N56": [7.01, 4.77, 4.01], "N57": [1.32, 5.42, 5.65], "N58": [7.09, 8.33, 6.63], "N59": [5.13, 5.26, 10.09], "N60": [9.25, 6.0, 5.9], "N61": [1.43, 7.4, 1.42], "N62": [3.48, 4.44, 7.88], "N63": [2.2, 4.49, 0.18], "N64": [1.21, 10.09, 2.79], "O65": [1.08, 2.79, 9.23], "O66": [9.74, 1.16, 8.77], "O67": [9.87, 5.59, 0.27], "O68": [1.92, 9.99, 5.71], "O69": [6.73, 9.95, 1.81], "O70": [4.72, 3.17, 2.85], "O71": [8.3, 1.82, 3.95], "O72": [3.13, 5.62, 2.83], "O73": [9.85, 9.91, 6.1], "O74": [6.52, 5.28, 7.01], "O75": [3.47, 1.07, 4.45], "O76": [7.2, 1.65, 10.07], "O77": [4.47, 1.2, 6.82], "O78": [6.24, 2.77, 5.45], "O79": [7.74, 4.36, 9.42], "O80": [10.08, 2.88, 6.63], "O81": [7.02, 7.21, 0.99], "O82": [1.45, 0.26, 8.03], "O83": [3.75, 7.12, 6.61], "O84": [4.87, 10.8, 10.08], "O85": [4.46, 9.4, 5.41], "O86": [5.84, 7.48, 3.78], "O87": [4.27, 4.78, 5.21], "O88": [4.53, 2.68, 0.38], "O89": [7.04, 3.47, 1.54], "O90": [7.08, 10.03, 4.72], "O91": [3.51, 9.62, 7.82], "O92": [3.01, 7.87, 3.92], "O93": [5.48, 7.89, 9.13], "O94": [0.49, 5.39, 2.6], "O95": [2.13, 3.34, 3.87], "O96": [10.22, -0.06, 0.38], "O97": [9.8, 2.95, 0.26], "O98": [0.29, 8.17, 4.24], "O99": [2.08, 2.31, 6.61], "O100": [2.36, 9.97, 10.57], "O101": [8.71, 6.39, 2.9], "O102": [9.22, 10.39, 3.33], "O103": [3.4, 1.7, 9.1], "O104": [0.41, 1.23, 4.7], "O105": [5.68, 2.77, 8.27], "O106": [5.38, 5.71, 2.01], "O107": [9.87, 3.87, 4.27], "O108": [1.27, 7.86, 6.74], "O109": [6.21, 1.24, 3.05], "O110": [3.98, 0.13, 1.93], "O111": [1.74, 1.57, 0.8], "C112": [8.01, 6.91, 8.58]}}, "gap_in_hse06_ev": 3.96, "gap_in_r2scan_ev": 3.12, "levels": [{"charges": "+2/+1", "above_valence_edge_in_hse06_ev": 1.67, "below_conduction_edge_in_hse06_ev": 2.29, "above_valence_edge_in_r2scan_ev": 1.0}, {"charges": "+1/0", "above_valence_edge_in_hse06_ev": 2.09, "below_conduction_edge_in_hse06_ev": 1.87, "above_valence_edge_in_r2scan_ev": 1.46}, {"charges": "0/−1", "above_valence_edge_in_hse06_ev": 2.54, "below_conduction_edge_in_hse06_ev": 1.42, "above_valence_edge_in_r2scan_ev": 1.66}, {"charges": "−1/−2", "above_valence_edge_in_hse06_ev": 2.6, "below_conduction_edge_in_hse06_ev": 1.36, "above_valence_edge_in_r2scan_ev": 2.08}], "vertical_levels": [{"from_charge": "+1", "to_charge": "+2", "above_valence_edge_in_hse06_ev": -0.12, "below_conduction_edge_in_hse06_ev": 4.08, "notes_on_hse06": ["Here it lies within the valence band."]}, {"from_charge": "+1", "to_charge": "0", "above_valence_edge_in_hse06_ev": 3.84, "below_conduction_edge_in_hse06_ev": 0.12}, {"from_charge": "0", "to_charge": "+1", "above_valence_edge_in_hse06_ev": 0.31, "below_conduction_edge_in_hse06_ev": 3.65}, {"from_charge": "−1", "to_charge": "0", "above_valence_edge_in_hse06_ev": 0.11, "below_conduction_edge_in_hse06_ev": 3.85}, {"from_charge": "−1", "to_charge": "−2", "above_valence_edge_in_hse06_ev": 3.71, "below_conduction_edge_in_hse06_ev": 0.25}, {"from_charge": "−2", "to_charge": "−1", "above_valence_edge_in_hse06_ev": 1.56, "below_conduction_edge_in_hse06_ev": 2.41}], "u_by_charge_in_hse06_ev": {"+1": 0.42, "0": 0.45, "−1": 0.06}, "states_in_hse06": [{"charge": "+2", "unpaired_electrons": 0, "carriers": "on or beside the defect", "lowest_of_the_charges_tried_at_fermi_levels": "below 1.67 eV", "formation_energy_in_r2scan_ev": 6.13, "correction_included_in_hse06_ev": 0.68, "bonds_of_the_added_C": "N at 1.64, N at 1.67, Al at 1.97, Al at 2.02 Å", "new_bonds_between_anions": ["N49–C112 at 1.64 Å", "N50–C112 at 1.67 Å"], "other_minima": [{"uncorrected_energy_over_this_in_hse06_ev": 0.26, "unpaired_electrons": 0}, {"uncorrected_energy_over_this_in_hse06_ev": 0.73, "unpaired_electrons": 2}], "unpaired_electrons_tried_in_either_method": [0, 2], "starts": {"HSE06": 3, "r²SCAN": 21}, "largest_force_ev_per_angstrom": 0.033, "relaxed_positions_of_atoms_that_moved_over_0.15_angstrom": {"Al1": [8.43, 6.16, 10.08], "Al18": [6.12, 1.61, 6.95], "Al21": [6.12, 4.44, 5.68], "Al24": [0.21, 4.49, 10.08], "Al28": [0.58, 9.55, 7.17], "Al29": [5.49, 6.95, 0.04], "Al30": [6.87, 6.14, 3.08], "Al35": [8.06, 6.68, 6.98], "Al40": [6.7, 9.2, 8.36], "Al42": [2.87, -0.08, 8.94], "N49": [-0.29, 8.3, 8.64], "N50": [-0.11, 5.68, 8.47], "N53": [7.16, 0.16, 7.42], "N56": [7.08, 4.66, 4.15], "O66": [9.62, 1.25, 8.71], "O67": [9.83, 5.54, 0.47], "O72": [3.29, 5.56, 2.74], "O74": [6.67, 5.31, 7.16], "O78": [6.32, 2.71, 5.63], "O79": [7.63, 4.58, 9.66], "O81": [7.22, 7.1, 0.33], "O82": [1.22, 0.09, 8.09], "O93": [5.46, 8.06, 9.0], "O94": [0.59, 5.57, 2.78], "O96": [10.28, -0.14, 0.23], "O99": [2.01, 2.17, 6.64], "O106": [5.58, 5.81, 1.96], "O107": [9.94, 3.8, 4.13], "C112": [9.37, 6.86, 8.51]}}, {"charge": "+1", "unpaired_electrons": 1, "carriers": "on or beside the defect", "lowest_of_the_charges_tried_at_fermi_levels": "above 1.67 eV and below 2.09 eV", "formation_energy_in_r2scan_ev": 7.13, "correction_included_in_hse06_ev": 0.13, "bonds_of_the_added_C": "N at 1.50, Al at 1.91, Al at 1.93 Å", "new_bonds_between_anions": ["N50–C112 at 1.50 Å"], "atoms_with_most_spin": [{"atom": "C112", "spin": 0.69}, {"atom": "N50", "spin": 0.11, "from_the_added_atom_angstrom": 1.5, "bonds": "C at 1.50, Al at 1.90, Al at 1.91, Al at 1.96 Å"}], "other_minima": [{"uncorrected_energy_over_this_in_hse06_ev": 0.23, "unpaired_electrons": 1}], "unpaired_electrons_tried_in_either_method": [1, 3], "starts": {"HSE06": 2, "r²SCAN": 16}, "largest_force_ev_per_angstrom": 0.047, "relaxed_positions_of_atoms_that_moved_over_0.15_angstrom": {"Al1": [8.23, 5.94, 10.2], "Al4": [5.51, 4.61, 8.48], "Al5": [5.35, 1.79, 9.89], "Al7": [8.83, 5.04, 4.16], "Al8": [7.95, 3.0, 10.97], "Al11": [1.64, 8.36, 2.86], "Al15": [8.15, 9.88, 6.26], "Al18": [6.09, 1.56, 6.96], "Al19": [2.73, 2.83, -0.05], "Al21": [6.04, 4.39, 5.62], "Al22": [3.8, 4.24, 3.62], "Al23": [4.48, 7.12, 2.6], "Al24": [0.18, 4.43, 10.09], "Al25": [3.77, 7.99, 8.08], "Al26": [6.75, 2.73, 3.57], "Al27": [0.7, 7.12, 8.43], "Al29": [5.42, 7.14, -0.12], "Al30": [6.88, 6.07, 3.14], "Al33": [5.74, 4.33, 0.82], "Al34": [3.16, 5.45, 9.46], "Al35": [7.97, 6.49, 6.93], "Al36": [6.15, 8.56, 5.19], "Al37": [4.51, 1.23, 3.26], "Al38": [3.55, 10.69, 6.18], "Al40": [6.72, 9.14, 8.29], "Al42": [3.13, 0.04, 9.02], "Al46": [3.12, 8.4, 5.3], "Al47": [1.83, 8.41, 10.35], "N49": [0.41, 8.8, 9.11], "N50": [-0.21, 5.45, 8.46], "N52": [4.63, 8.2, 1.12], "N53": [7.17, 0.11, 7.38], "N54": [2.51, 7.14, 9.11], "N56": [7.09, 4.58, 4.18], "N58": [7.26, 8.22, 6.72], "N59": [4.92, 5.52, 9.99], "N60": [9.29, 5.89, 5.71], "N62": [3.63, 4.5, 7.87], "N63": [2.04, 4.57, 0.14], "O65": [0.96, 2.87, 9.19], "O67": [9.79, 5.52, 0.47], "O68": [1.98, 9.78, 5.69], "O70": [4.83, 2.97, 3.2], "O71": [8.27, 1.72, 4.06], "O72": [3.34, 5.59, 2.63], "O75": [3.42, 0.93, 4.61], "O77": [4.36, 1.15, 6.99], "O78": [6.22, 2.66, 5.65], "O79": [7.22, 4.44, 10.18], "O81": [7.18, 7.12, 0.22], "O83": [3.56, 7.17, 6.49], "O85": [4.59, 9.39, 5.49], "O86": [5.87, 7.36, 3.9], "O88": [4.6, 2.93, 0.4], "O89": [7.02, 3.23, 1.79], "O90": [7.24, 9.84, 4.75], "O92": [3.16, 7.92, 3.65], "O93": [5.36, 8.13, 8.85], "O94": [0.64, 5.61, 2.76], "O99": [2.06, 2.48, 6.61], "O101": [8.62, 6.27, 2.87], "O103": [3.34, 1.84, 9.21], "O106": [5.69, 5.71, 1.96], "O107": [10.01, 3.72, 4.07], "O108": [0.79, 7.84, 6.83], "O109": [6.18, 0.98, 3.3], "C112": [9.04, 6.09, 8.48]}}, {"charge": "0", "unpaired_electrons": 0, "carriers": "on or beside the defect", "lowest_of_the_charges_tried_at_fermi_levels": "above 2.09 eV and below 2.54 eV", "formation_energy_in_r2scan_ev": 8.59, "bonds_of_the_added_C": "N at 1.66, Al at 1.87, Al at 1.97, Al at 1.98 Å", "new_bonds_between_anions": ["N49–C112 at 1.66 Å"], "other_minima": [{"uncorrected_energy_over_this_in_hse06_ev": 1.23, "unpaired_electrons": 2}], "unpaired_electrons_tried_in_either_method": [0, 2], "starts": {"HSE06": 2, "r²SCAN": 29}, "largest_force_ev_per_angstrom": 0.036, "relaxed_positions_of_atoms_that_moved_over_0.15_angstrom": {"Al28": [0.54, 9.55, 7.25], "Al35": [8.0, 6.78, 6.87], "Al45": [9.6, 9.28, 10.03], "N49": [-0.38, 8.39, 8.65], "N50": [0.12, 5.32, 8.48], "N55": [7.8, 9.78, 9.77], "O74": [6.64, 5.39, 7.08], "O82": [1.34, 0.07, 8.11], "O96": [10.31, -0.16, 0.3], "O99": [2.08, 2.16, 6.65], "C112": [8.77, 7.45, 8.55]}}, {"charge": "−1", "unpaired_electrons": 1, "carriers": "on or beside the defect", "lowest_of_the_charges_tried_at_fermi_levels": "above 2.54 eV and below 2.60 eV", "formation_energy_in_r2scan_ev": 10.25, "correction_included_in_hse06_ev": 0.2, "bonds_of_the_added_C": "Al at 1.82, Al at 1.94, Al at 1.95, Al at 2.03 Å", "atoms_with_most_spin": [{"atom": "C112", "spin": 0.67}, {"atom": "N49", "spin": 0.16, "from_the_added_atom_angstrom": 2.9, "bonds": "Al at 1.75, Al at 1.80, Al at 1.84 Å"}], "other_minima": [{"uncorrected_energy_over_this_in_hse06_ev": 0.19, "unpaired_electrons": 1}], "unpaired_electrons_tried_in_either_method": [1], "starts": {"HSE06": 2, "r²SCAN": 23}, "largest_force_ev_per_angstrom": 0.022, "relaxed_positions_of_atoms_that_moved_over_0.15_angstrom": {"Al40": [6.95, 8.56, 8.48], "Al43": [10.03, 9.96, 1.85], "Al45": [9.32, 8.57, 9.74], "N55": [7.77, 9.68, 9.7], "O96": [9.72, 0.42, 0.78], "O102": [9.16, 10.24, 3.36], "C112": [8.26, 7.15, 8.74]}}, {"charge": "−2", "unpaired_electrons": 0, "lowest_of_the_charges_tried_at_fermi_levels": "above 2.60 eV", "formation_energy_in_r2scan_ev": 12.33, "correction_included_in_hse06_ev": 0.78, "bonds_of_the_added_C": "Al at 1.78, Al at 1.87, Al at 1.88, Al at 1.98 Å", "unpaired_electrons_tried_in_either_method": [0], "starts": {"HSE06": 1, "r²SCAN": 10}, "largest_force_ev_per_angstrom": 0.027, "relaxed_positions_of_atoms_that_moved_over_0.15_angstrom": {"Al35": [7.88, 6.69, 6.97], "Al43": [10.03, 9.94, 1.84], "Al45": [9.33, 8.5, 9.64], "N49": [0.33, 8.73, 8.9], "O81": [6.91, 7.33, 1.11], "O96": [9.73, 0.43, 0.81], "O102": [9.17, 10.22, 3.36], "C112": [8.21, 7.12, 8.77]}}]}